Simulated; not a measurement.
{"material": "amorphous Ti₇₈Hf₂₂ oxide", "nominal_atomic_percent": {"Hf": 7.33, "O": 66.67, "Ti": 26.0}, "how_its_cells_were_made": "The learned potential PET-MAD-S 1.6 cooled 6 melts of about 100 atoms (starting temperature 2900 to 3300 K) at 65 to 72 K/ps, with its pressure corrected to DFT's, to 45% of their starting temperature, and then to 300 K in a few ps. VASP, in r²SCAN+rVV10 without spin, then relaxed each glass's atoms and volume at 0 K. Springs kept the hot anions from pairing. So fast a quench leaves more disorder than a real glass has, and the composition may really crystallise or unmix.", "cell": "Number 6 of 6. One cell's values scatter about the glass's.", "atoms_in_the_cell": {"Hf": 7, "O": 66, "Ti": 26}, "structure": {"method": "A learned potential's quench, last relaxed in r²SCAN+rVV10 by our DFT code.", "cubic_cell_side_angstrom": 10.481, "positions_angstrom": {"Hf": [[3.75, 1.89, 9.66], [2.16, 3.57, 4.19], [4.94, 1.06, 4.93], [6.87, 3.39, 8.8], [9.89, 2.69, 6.15], [3.93, 8.68, 10.07], [2.51, 9.49, 6.09]], "O": [[4.53, 5.83, 6.92], [8.26, 3.42, 4.9], [0.95, 1.91, 4.74], [5.01, 2.24, 0.91], [3.9, 10.47, 9.1], [2.14, 6.37, 3.03], [1.29, 4.07, 2.36], [10.45, 3.4, 0.15], [4.5, 6.71, 9.46], [5.82, 2.4, 3.67], [7.99, 4.8, 9.88], [6.44, 0.78, 6.28], [7.74, 2.39, 10.42], [5.72, 9.88, 3.71], [2.91, 8.05, 7.65], [9.31, 9.33, 2.45], [3.91, 7.72, 1.44], [5.39, 8.74, 8.66], [3.22, 2.41, 7.84], [6.81, 5.83, 4.87], [0.91, 6.72, 6.89], [2.1, 9.44, 2.33], [5.73, 3.44, 6.59], [2.62, 5.03, 8.29], [8.26, 0.84, 4.37], [1.96, 0.97, 0.07], [7.95, 8.92, 5.05], [4.01, 4.44, 3.39], [7.35, 7.42, 8.78], [4.85, 3.88, 9.17], [9.46, 5.53, 1.71], [0.95, 9.63, 4.62], [7.32, 0.88, 2.14], [2.65, 4.81, 5.74], [3.33, 10.43, 4.2], [5.85, 8.0, 6.31], [1.02, 9.7, 7.4], [2.56, 7.72, 5.09], [4.81, 7.41, 3.7], [2.5, 3.38, 10.39], [7.04, 3.92, 2.08], [4.69, 10.03, 1.13], [3.61, 2.56, 5.31], [8.85, 5.69, 6.61], [8.57, 7.66, 0.33], [8.24, 3.22, 7.38], [2.02, 5.8, 0.23], [4.67, 5.12, 1.17], [4.2, 10.43, 6.58], [9.59, 0.82, 6.61], [7.34, 7.87, 2.88], [0.45, 7.62, 1.78], [1.88, 8.69, 10.01], [0.45, 0.91, 1.98], [0.51, 3.28, 7.68], [5.86, 1.49, 8.97], [6.83, 5.34, 7.81], [7.59, 9.87, 7.91], [10.34, 5.6, 9.11], [10.18, 7.14, 4.17], [9.99, 9.89, 10.06], [2.59, 2.03, 2.7], [0.3, 4.38, 5.02], [9.24, 2.79, 2.36], [7.13, 9.91, 10.42], [9.63, 7.88, 8.34]], "Ti": [[10.31, 6.01, 5.62], [0.92, 5.77, 1.61], [5.58, 10.41, 7.9], [6.47, 7.58, 4.64], [8.41, 8.99, 9.45], [3.72, 5.15, 9.95], [8.72, 3.91, 0.97], [5.25, 3.53, 2.22], [1.01, 4.24, 9.08], [1.55, 0.64, 3.48], [3.88, 3.78, 6.89], [1.29, 2.49, 1.2], [3.95, 6.2, 2.6], [1.19, 8.08, 3.55], [6.6, 1.03, 0.49], [8.11, 10.4, 6.2], [8.95, 7.46, 2.0], [8.6, 6.08, 8.55], [0.94, 9.99, 0.65], [7.81, 9.82, 3.26], [7.19, 4.46, 6.06], [5.73, 7.02, 7.88], [7.81, 2.41, 3.36], [0.96, 8.24, 8.35], [4.23, 9.25, 2.67], [2.84, 6.47, 6.57]]}}, "density": {"method": "The volume that VASP's r²SCAN+rVV10 gave after the learned potential's quench.", "known_error": "It was 4% from the measured density (root mean square) in 45 oxide glasses and dense films.", "g_per_cm3": 5.12}, "thermal_conductivity": {"method": "Calculated by the harmonic theory of Allen and Feldman, in r²SCAN+rVV10 without spin, by our plane-wave PAW DFT code. That relaxed the cell's atoms again at its volume, to 0.003 eV/Å, and found its force constants by perturbation theory, at 500 eV and Γ. They were interpolated to 4×4×4 wavevectors, with the long-ranged forces of the Born charges. A mode's diffusivity sums its couplings to the others by the heat flux, and we gave that sum's delta function a Gaussian's standard deviation of 1.2 meV, which is four spacings of the lower half of the modes. The modes have Bose–Einstein statistics, and the structure is frozen at every temperature. Anharmonicity, the long free paths of sound waves, any electrons' heat and a film's interfaces are left out.", "known_error": "It usually reads low, and it failed its check on films. For about 55 bulk oxide glasses at room temperature, it gave a median 0.8 of the measured value, and 0.65 to 1.1 for eight in ten. About a quarter of those were measured as diffusivities, which we multiplied by our own heat capacities. For 19 oxide and nitride films the median was 0.8 too, but that range was 0.5 to 1.6, and it predicted the changes between one laboratory's films no better than assuming none. In–Zn and In–Ga–Zn oxides read 0.45 to 0.75, and no oxide of Hf or Zr could be checked. Other temperatures are nearly unchecked, and the cold values can be much lower still, as Si₃N₄'s was at 100 K.", "at_300_k_w_per_m_k": 1.03, "along_x_y_and_z_at_300_k_w_per_m_k": [0.975, 1.06, 1.06], "by_temperature_w_per_m_k": {"100 K": 0.442, "150 K": 0.66, "200 K": 0.824, "250 K": 0.943, "300 K": 1.03, "400 K": 1.14, "500 K": 1.2, "600 K": 1.24}}, "dielectric_response": {"method": "Perturbation theory in r²SCAN+rVV10 by our DFT code, on a shifted 2×2×2 mesh, with the ions' part from the harmonic modes at Γ. One soft mode can dominate that part in a cell.", "known_error": "These weren't themselves checked against measurements. In 356 oxide cells both constants were a median 2% above those of a method in VASP, whose static constant erred by about 25% against measured oxides. That one was 1.6 to 1.8 times too high for five of nine films with much La or Zr, and only 0.4 to 0.6 of the four highest measured constants, those of Nb₂O₅, SrTa₂O₆, LaLuO₃ and a bismuth borate.", "electronic_dielectric_constant": 5.25, "static_dielectric_constant": 24.7, "mean_born_charges_e": {"Hf": 5.36, "O": -2.6, "Ti": 5.17}}, "run_times": ["r²SCAN+rVV10 relaxation, perturbation theory with a field and Allen–Feldman sums in our DFT code (99 atoms): 607 s on 16 vCPUs (AMD EPYC)."]}